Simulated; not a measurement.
{"formula": "Li3LuI6", "space_group": "C2", "property": "band gap", "method": {"name": "HSE06, without phonons or spin–orbit coupling, but for the values that name the coupling", "program": "dft"}, "notes": ["The change that spin–orbit coupling makes to the gap is from HSE06 made self-consistent with it.", "Coordinates of k are in the reciprocal axes of the conventional cell."], "structure": {"cell": {"a": 7.339, "b": 12.68, "c": 7.351, "beta": 109.27}, "sites": [["Li", "2a", 0, 0, 0], ["Li", "2a", 0, 0.3426, 0], ["Li", "2b", 0, 0.5139, 0.5], ["Lu", "2a", 0, 0.67, 0], ["I", "4c", 0.2426, 0.504, 0.2522], ["I", "4c", 0.2482, 0.167, 0.2435], ["I", "4c", 0.2482, 0.8363, 0.2433]], "relaxed_in": "r²SCAN+rVV10", "starting_structure": "a calculated one, made by putting other elements into a structure from the Materials Project or the Crystallography Open Database and relaxing it with the learned potential PET-OMat"}, "values": {"band_gap_eV": 4.34, "gap_type": "indirect", "valence_top_at": "Γ", "conduction_bottom_at": "zone-boundary point k = (0, 1, 0)", "least_direct_gap_eV": 4.4, "least_direct_gap_at": "zone-boundary point k = (0, 1, 0)", "band_gap_with_spin_orbit_eV": 3.95, "least_direct_gap_with_spin_orbit_eV": 4.24}, "ground_state": {"method": "r²SCAN+rVV10", "program": "dft", "energy_above_hull_meV_per_atom": 2, "band_gap_eV": 3.73, "band_gap_with_spin_orbit_eV": 3.38, "magnetic_order": "none"}, "notes_on_the_results": {"on_the_method": {"known_error": "In our tests on ten ionic halides to which it gave 4 to 6 eV, HSE06 was 1.1 to 2.6 eV narrower than the measured band gap."}}, "run_times": {"this_property": ["HSE06 single point with band energies, 2 runs (10 atoms): 18 s (3×3×3 k-mesh, bands at 8 k-points) and 29 s (18 k-points, bands at 2 k-points) on 16 vCPUs.", "HSE06+SOC single point with band energies (10 atoms, 18 k-points, bands at 2 k-points): 2.2 min on 32 vCPUs (Intel Xeon).", "Together these used 84 vCPU-minutes."]}}